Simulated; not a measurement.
{"material": "P6/mmm YCu₅(0001) on Pm-3m Ni₃Ge(111)", "family": "joints between two conductors", "design": {"substrate": "Ni3Ge", "film": "YCu5", "fit": 1}, "method": "One abrupt interface between two stoichiometric slabs in vacuum, at 0 K, with the film strained to the substrate. Indices are on the axes of each space group's standard setting. Each crystal was relaxed beforehand in r²SCAN+rVV10 in VASP. The learned potential PET-MAD ranked its faces and endings, and with D3 chose the arrangement, and but for magnetic metals and some other magnets set the film's thinning and inner displacements and each slab's far face, which DFT holds as they are. r²SCAN+rVV10 in our DFT code (PAW, 480 eV, dipole correction) relaxed up to 6 Å on each side of the interface, and the same atoms of each slab alone, for up to three pairs of endings. The values are those of the pair with the highest work of separation less the cost of its two cuts, which is the potential's less what the bare slabs gain in DFT.", "check_against_measurements": {"summary": "The works were compared with published values for 30 pairs. The 6 pairs of solid elements, whose values rest on estimated surface energies, were 0.27 J/m² off (root mean square), but the 24 of a metal on a carbide, nitride or boride, mostly measured as liquid drops and then raised by 28% (the median by which the solid metals' calculated surface energies exceed their liquids' measured surface tensions), were 1.3 J/m² too high on average, and their differences hardly beat predicting none (1.15 against 1.26 J/m²). The work functions of 41 faces, nearly all of elements, were 0.31 eV off, and 0.11 eV too low on average. Works between other compounds, and the distance, are unchecked. About a fifth of the library was added after this comparison: most of its magnets, ordered alloys and semimetals, every crystal of over 24 atoms, and those with Pr, Nd or a noble gas.", "properties": {"work of separation": {"bar": "missed, with an error in a change of 1.18 J/m², against a bar of 0.45 and 1.44 for predicting no change", "least_change_taken_as_resolved": "1.45 J/m²"}, "contact potential": {"bar": "missed, with an error in a change of 0.41 eV, against a bar of 0.30 and 0.82 for predicting no change", "least_change_taken_as_resolved": "0.45 eV"}}}, "warnings": ["Nothing tests how far the two crystals would react in time, or whether this interface could be grown. Other faces, endings or oxygen contents can give very different values."], "substrate": {"formula": "Ni3Ge", "space_group": "Pm-3m", "lattice_lengths_A": [3.523, 3.523, 3.523], "face": "(111)", "cells_in_the_ending": 1, "outer_planes_before_relaxing": "Ni₃Ge, Ni₃Ge at 2.0 Å", "on_the_relaxed_bare_face": "each element's outermost atom lies at a depth of 0.0 Å for Ge and 0.1 Å for Ni", "bare_work_function_eV": 5.05}, "film": {"formula": "YCu5", "space_group": "P6/mmm", "lattice_lengths_A": [4.995, 4.995, 4.01], "face": "(0001)", "cells_in_the_ending": 1, "outer_planes_before_relaxing": "YCu₂, Cu₃ at 2.0 Å", "on_the_relaxed_bare_face": "each element's outermost atom lies at a depth of 0.0 Å for Cu and 0.1 Å for Y", "note": "The lattice lengths are the unstrained crystal's, and the bare levels the strained film's.", "bare_work_function_eV": 4.13}, "fit": "1 cell of YCu₅(0001) on 1 of Ni₃Ge(111), with [2-1-10] along [10-1], in 21.5 Å² and 42 atoms; the film is strained by −0.2% and −0.2% in the plane and +0.4% along its normal", "values": {"work_of_separation_J_per_m2": 3.57, "shortest_distance_across_A": 2.48, "contact_potential_eV": -0.93}, "standard_errors": {"work_of_separation_J_per_m2": 0.04, "contact_potential_eV": 0.25, "shortest_distance_across_A": 0.01}, "definitions": {"work_of_separation_J_per_m2": "The energy to part the interface into two relaxed slabs, with the film still strained.", "shortest_distance_across_A": "The shortest distance between an atom of the substrate and one of the film.", "contact_potential_eV": "The film's work function less the substrate's, on the bare faces that join.", "standard_errors": "Rough allowances for tied endings, a field in a slab, charge in r²SCAN's bands or a semimetal's gap on the k-mesh. They aren't statistical, and leave out the method's own error."}, "search": ["the learned potential PET-MAD, with D3's dispersion, relaxed 32 placings of 2 pairs of endings, and has a work of separation of 3.88 J/m² for this one", "Ni₃Ge ends, before relaxing and in one cell of its face, in Ni₃Ge, Ni₃Ge at 2.0 Å", "YCu₅ ends, before relaxing and in one cell of its face, in YCu₂, Cu₃ at 2.0 Å"], "other_endings": ["in the same DFT with YCu₅ ending in Cu₃, YCu₂ at 2.0 Å, which ranks 0.09 J/m² behind: contact potential −0.44 eV and work of separation 3.50 J/m², with a bare work function of 4.62 eV for YCu₅ and Cu–Ni nearest across (its joined cell's furthest atom, of Y, moved 0.20 Å)", "another pair of endings ties with the first, in this ranking or in the potential's alone, so its values could have come first"], "bonding": "shortest distance across 2.48 Å (Cu–Ni, the film's atom first); contacts within 1.17 times their covalent radii and 0.7 Å of both atoms' shortest: Cu–Ni 18.6 per nm² at 2.48–2.51 Å, Cu–Ge 9.3 per nm² at 2.53–2.58 Å, Y–Ni 4.7 per nm² at 2.53 Å", "structure": {"cell_A": [[4.982, 0.0, 0.0], [-2.491, 4.315, 0.0], [0.0, 0.0, 35.84]], "symbols": "Ni Ni Ni Ge Ni Ni Ni Ge Ni Ni Ni Ge Ni Ni Ni Ge Ni Ni Ni Ge Ni Ni Ni Ge Cu Cu Cu Y Cu Cu Cu Cu Cu Y Cu Cu Cu Cu Cu Y Cu Cu", "substrate_atoms": 24, "positions_from_the_learned_potential_A": [[-1.24, 3.6, 6.88], [0.0, 1.45, 6.88], [1.25, 3.6, 6.88], [2.49, 1.44, 6.77], [3.72, 0.72, 8.86], [2.49, 2.87, 8.87], [1.25, 0.73, 8.87], [0.0, 2.88, 8.86], [1.25, 2.16, 10.89], [2.49, 0.0, 10.88], [3.74, 2.16, 10.88], [0.0, 0.0, 10.89], [-1.25, 3.58, 12.93], [-0.0, 1.42, 12.88], [1.25, 3.58, 12.93], [2.49, 1.44, 12.92], [3.75, 0.75, 14.91], [2.5, 2.91, 15.02], [1.23, 0.76, 14.91], [0.0, 2.83, 14.91], [1.26, 2.11, 17.08], [-0.01, 4.26, 16.75], [3.72, 2.1, 17.08], [2.49, 4.3, 17.06], [-2.48, 4.3, 29.07], [-1.24, 2.14, 29.07], [1.26, 2.14, 29.07], [0.01, 4.3, 27.19], [2.51, 2.86, 27.12], [0.01, 1.43, 27.12], [-2.48, 4.3, 25.13], [-1.23, 2.14, 25.13], [1.26, 2.14, 25.13], [0.01, 4.31, 23.2], [2.5, 2.87, 23.13], [0.01, 1.43, 23.13], [-2.48, 4.3, 21.13], [-1.24, 2.15, 21.14], [1.26, 2.15, 21.15], [0.01, 4.31, 19.3], [2.5, 2.83, 19.11], [0.01, 1.47, 19.12]], "relaxed_positions_A": [[-1.24, 3.6, 6.88], [0.0, 1.45, 6.88], [1.25, 3.6, 6.88], [2.49, 1.44, 6.77], [3.72, 0.72, 8.86], [2.49, 2.87, 8.87], [1.25, 0.73, 8.87], [0.0, 2.88, 8.86], [1.25, 2.16, 10.89], [2.49, 0.0, 10.88], [3.74, 2.16, 10.88], [0.0, 0.0, 10.89], [-1.25, 3.58, 12.94], [-0.0, 1.42, 12.88], [1.24, 3.57, 12.94], [2.49, 1.43, 12.91], [3.74, 0.74, 14.92], [2.49, 2.9, 15.03], [1.24, 0.75, 14.92], [-0.0, 2.81, 14.93], [1.26, 2.1, 17.1], [-0.01, 4.25, 16.79], [3.72, 2.1, 17.1], [2.49, 4.3, 17.05], [-2.49, 4.35, 29.14], [-1.25, 2.19, 29.14], [1.24, 2.19, 29.14], [0.0, 4.35, 27.26], [2.49, 2.91, 27.19], [-0.0, 1.47, 27.19], [-2.49, 4.34, 25.2], [-1.24, 2.19, 25.2], [1.25, 2.19, 25.2], [0.01, 4.34, 23.21], [2.5, 2.91, 23.19], [0.0, 1.46, 23.19], [-2.5, 4.34, 21.17], [-1.25, 2.19, 21.18], [1.25, 2.18, 21.18], [-0.0, 4.34, 19.32], [2.49, 2.88, 19.14], [-0.0, 1.49, 19.15]], "largest_force_eV_per_A": 0.01}, "run_times": ["structure search with the learned potential PET-MAD and D3 (42 atoms): 112 s on 16 vCPUs (Intel Xeon).", "r²SCAN+rVV10 relaxation of a slab in our DFT code, 5 runs (18 to 42 atoms): 40 to 116 s each on 16 vCPUs (Intel Xeon).", "r²SCAN+rVV10 single point of a slab in our DFT code, 5 runs (18 to 42 atoms): 39 to 139 s each on 16 vCPUs (Intel Xeon)."]}